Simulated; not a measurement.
{"title": "The resistivity that dilute Ar adds to Cu", "method": "Plane-wave PAW DFT in our DFT code, at 570 eV with a Fermi–Dirac smearing of 0.1 eV. In a small cell of 64 sites, r²SCAN relaxed each defect from one or more shaken starts with no symmetry, and the lowest end was searched for lower electronic and magnetic states in each functional but LAK, which is run without spin, and only where r²SCAN finds no moment. A moment that gains under 0.01 eV is dropped. That form, and up to two within 0.2 eV of it, were then relaxed with their symmetry held in a large cell of 216 sites at the crystal's own lattice, which chose between them. The resistivity is that of a lone defect in the infinite metal, to all orders in the large cell's self-consistent potential (on 3×3×3 k-points), and is averaged over its equivalent sites and orientations. One at.% is one defect for each 100 of the crystal's atoms. PBEsol, RPBE and LAK take the same structure, scaled to their own volume of the crystal. It's the cold, dilute limit, with no phonons, clusters or Kondo effect, and with no spin–orbit coupling unless that is named.", "our tests": "In our r²SCAN tests on about ten symmetric defects in six good metals, a denser mesh or a smearing of 0.04 eV changed the resistivity by at most 2%, and a cell of half the size by at most 4% (or 5% for one very weak scatterer). On 28 impurities' places, about twice as many fresh starts of the same kinds found nothing lower by more than about 0.01 eV, but other kinds of start often did. The functionals' spread is no bound on the error. Where H, B, C, N, O, F, P, S, Cl or Ar stands for a host atom, it was also searched from farther off that site. That found a lower form or pair at about one site in five, as their records say. Other guests had that search only in a few roomy hosts. About 600 of the searched sites also had a wider search in VASP, which led to a still lower form or pair at about 4% of them, so some of the rest probably have one too.", "lab check": "This method passed its lab check on elemental metals. The main method differed from the measured residual resistivities of 67 solutes and vacancies, in 12 elemental metals, by 30% on average, where our limit for passing is 35%. The 6 vacancies were off by a factor of 1.6 on average (5 too high), and the 12 solutes in cobalt by a factor of 1.6 on average (11 too low). The worst was a magnetic solute, too low by a factor of 4.9 in r²SCAN, but within a quarter in three other functionals. The main method differed from 6 less certain values, among them Ru's only two, by a factor of 2.3 on average. We found no measurement for Rh, Ir or a compound.", "host": {"formula": "Cu", "structure": "fcc", "space group": "Fm-3m (225)", "a, b and c in r²SCAN, Å": [3.576, 3.576, 3.576]}, "defects": [{"defect": "Ar on the Cu site", "the added resistivity in the dilute limit, in µΩ·cm per at.%, as a mean over directions": {"r²SCAN": 6.83, "PBEsol": 6.82, "RPBE": 6.37, "LAK": 6.71}, "the methods' range, as % of their mean": 7, "that resistivity from the small cell, in r²SCAN": {"relaxed": 6.85, "with the host's atoms left on their sites": 7.41}, "the relaxed defect, in r²SCAN": {"nearest atoms' distances from it, Å (and those of their sites in the perfect crystal)": ["12 Cu at 2.67 (2.53)"], "largest move of a host atom, Å": 0.14, "swelling of the crystal at a fixed number of sites, Å³, from the stress": 14.8, "Bader charge, e": -0.15}, "search": {"starts": 2, "of which ended in this form": 2}}], "series": ["The resistivity of Ar in place of an atom in conductors for wiring", "The resistivity of foreign atoms on the Cu site of Cu"], "structures, in r²SCAN": {"crystal": {"primitive vectors, Å": [[0.0, 1.7879, 1.7879], [1.7879, 0.0, 1.7879], [1.7879, 1.7879, 0.0]], "atoms, Å": ["Cu 0 0 0"], "supercell, in primitive vectors": [[6, 0, 0], [0, 6, 0], [0, 0, 6]]}, "Ar on the Cu site": {"place in the crystal, Å": [0.0, 0.0, 0.0], "nearest atoms, from there": ["Ar 0 0 0", "Cu 1.89 1.89 0", "Cu -1.89 -1.89 0", "Cu 1.89 0 1.89", "Cu 0 -1.89 1.89", "Cu -1.89 0 -1.89", "Cu 0 1.89 -1.89", "Cu 0 1.89 1.89", "Cu -1.89 0 1.89", "Cu -1.89 1.89 0", "Cu 0 -1.89 -1.89", "Cu 1.89 0 -1.89", "Cu 1.89 -1.89 0", "Cu 0 0 3.576", "Cu 0 3.576 0", "Cu -3.576 0 0", "Cu 3.576 0 0", "Cu 0 -3.576 0", "Cu 0 0 -3.576"]}}, "run_times": ["r²SCAN relaxation of the perfect crystal in our DFT code (1 atoms): 4 s on 8 vCPUs (AMD EPYC).", "r²SCAN relaxations from several starts, without symmetry, in our DFT code (64 atoms): 639 s on 16 vCPUs (AMD EPYC).", "r²SCAN search for lower electronic states in our DFT code (64 atoms): 365 s on 16 vCPUs (AMD EPYC).", "PBEsol stresses of the perfect crystal, for its volume, in our DFT code (1 atoms): 5 s on 8 vCPUs (AMD EPYC).", "PBEsol search for lower electronic states in our DFT code (64 atoms): 140 s on 16 vCPUs (AMD EPYC).", "RPBE stresses of the perfect crystal, for its volume, in our DFT code (1 atoms): 6 s on 8 vCPUs (AMD EPYC).", "RPBE search for lower electronic states in our DFT code (64 atoms): 194 s on 16 vCPUs (AMD EPYC).", "r²SCAN relaxation in our DFT code (216 atoms): 83 s on 16 vCPUs (AMD EPYC).", "r²SCAN residual resistivity in our DFT code, 3 runs (64 to 216 atoms): 30 to 242 s each on 16 vCPUs (AMD EPYC).", "PBEsol residual resistivity in our DFT code (216 atoms): 178 s on 16 vCPUs (AMD EPYC).", "RPBE residual resistivity in our DFT code (216 atoms): 289 s on 16 vCPUs (AMD EPYC).", "LAK stresses of the perfect crystal, for its volume, in our DFT code (1 atoms): 6 s on 8 vCPUs (AMD EPYC).", "LAK residual resistivity in our DFT code (216 atoms): 279 s on 16 vCPUs (AMD EPYC).", "r²SCAN single point on the perfect supercell in our DFT code, 2 runs (64 to 216 atoms): 12 to 19 s each on 16 vCPUs (AMD EPYC).", "PBEsol single point on the perfect supercell in our DFT code (216 atoms): 17 s on 16 vCPUs (AMD EPYC).", "RPBE single point on the perfect supercell in our DFT code (216 atoms): 21 s on 16 vCPUs (AMD EPYC).", "r²SCAN stresses of the perfect crystal, for its volume, in our DFT code (1 atoms): 7 s on 8 vCPUs (AMD EPYC)."]}